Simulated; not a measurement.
{"formula": "CuMnCrS4", "space_group": "Imma", "property": "shifts of the vibrations at Γ with pressure", "method": {"name": "harmonic modes at Γ, from force constants by displacements in r²SCAN, in cells with 2% less and more volume, with the shape and atoms relaxed, in the same magnetic order", "program": "The DFT code, with our own scripts for the modes and their slopes", "known_error": "In our only test on a metal, Sb, the slope was nearly twice the measured one, while in 14 insulators without moments, half of 62 measured slopes, all under 10 cm⁻¹ per GPa, were met within 0.4."}, "notes": ["A Grüneisen parameter is −d ln ν/d ln V, and a slope is that times the frequency over the bulk modulus, both at zero pressure and 0 K.", "In our tests, two codes' Grüneisen parameters differed by up to 0.15 for lines above 170 cm⁻¹, and mostly by up to 0.4 for those from 90 to 150, and none under 90 was compared. For a line near 90 cm⁻¹ that pressure softens fast, they were −5.9 and −4.4.", "In our tests on 20 non-magnetic metals in r²SCAN, 1.5 times the k-points along each axis changed the highest line's Grüneisen parameter by 3% or less in 18, and by 10 and 14% in the other two.", "The k-points can move a metal's low modes far: in our tests a denser mesh raised one by half in one metal, and made a large imaginary one real in another.", "The remaining notes are on the crystal's structure and ground state.", "Without a U, r²SCAN can turn an insulating sulfide or selenide with moments into a metal, as r²SCAN did GaV₄S₈ in our tests, though most such metals had no gap in HSE06 either.", "r²SCAN can give a metal moments that are too large, or that the real one lacks, and can choose the wrong order."], "caution": "Some of these results are doubtful; see the notes after them.", "values": {"highest_mode_slope_cm-1_per_GPa": 7.1, "highest_mode_gruneisen_parameter": 1.69, "least_gruneisen_parameter_of_modes_from_50_cm-1": 0.1, "modes": [{"frequency_cm-1": 120, "symmetry": "B3g", "allowed_in": "Raman", "gruneisen_parameter": 1.8, "slope_cm-1_per_GPa": 2.4, "kinetic_energy_and_motion": "Cu 92%"}, {"frequency_cm-1": 124, "symmetry": "B2u", "allowed_in": "infrared", "gruneisen_parameter": 1.1, "slope_cm-1_per_GPa": 1.4, "kinetic_energy_and_motion": "Cu 59%, Cr 20%, S 20%"}, {"frequency_cm-1": 126, "symmetry": "Ag", "allowed_in": "Raman", "gruneisen_parameter": 1.8, "slope_cm-1_per_GPa": 2.4, "kinetic_energy_and_motion": "Cu 91%"}, {"frequency_cm-1": 128, "symmetry": "B1u", "allowed_in": "infrared", "gruneisen_parameter": 1.0, "slope_cm-1_per_GPa": 1.4, "kinetic_energy_and_motion": "Cu 55%, S 20%"}, {"frequency_cm-1": 130, "symmetry": "B2g", "allowed_in": "Raman", "gruneisen_parameter": 1.8, "slope_cm-1_per_GPa": 2.6, "kinetic_energy_and_motion": "Cu 89%"}, {"frequency_cm-1": 134, "symmetry": "B3u", "allowed_in": "infrared", "gruneisen_parameter": 0.9, "slope_cm-1_per_GPa": 1.3, "kinetic_energy_and_motion": "Cu 45%, Mn 32%, S 21%"}, {"frequency_cm-1": 135, "symmetry": "Au", "allowed_in": "neither Raman nor infrared", "gruneisen_parameter": 0.3, "slope_cm-1_per_GPa": 0.4, "kinetic_energy_and_motion": "Mn 39%, S 38%, Cr 24%"}, {"frequency_cm-1": 138, "symmetry": "B3u", "allowed_in": "infrared", "gruneisen_parameter": 0.3, "slope_cm-1_per_GPa": 0.5, "kinetic_energy_and_motion": "Mn 44%, S 36%"}, {"frequency_cm-1": 138, "symmetry": "B2u", "allowed_in": "infrared", "gruneisen_parameter": 0.1, "slope_cm-1_per_GPa": 0.2, "kinetic_energy_and_motion": "Cr 46%, S 39%"}, {"frequency_cm-1": 197, "symmetry": "B1u", "allowed_in": "infrared", "gruneisen_parameter": 0.91, "slope_cm-1_per_GPa": 1.9, "kinetic_energy_and_motion": "Mn 53%, Cr 26%, S 18%"}, {"frequency_cm-1": 201, "symmetry": "Au", "allowed_in": "neither Raman nor infrared", "gruneisen_parameter": 0.72, "slope_cm-1_per_GPa": 1.6, "kinetic_energy_and_motion": "Cr 42%, Mn 41%, S 18%"}, {"frequency_cm-1": 223, "symmetry": "B2g", "allowed_in": "Raman", "gruneisen_parameter": 1.78, "slope_cm-1_per_GPa": 4.3, "kinetic_energy_and_motion": "S 99%; stretches Mn–S"}, {"frequency_cm-1": 226, "symmetry": "B1g", "allowed_in": "Raman", "gruneisen_parameter": 1.74, "slope_cm-1_per_GPa": 4.2, "kinetic_energy_and_motion": "S 100%; stretches Mn–S"}, {"frequency_cm-1": 228, "symmetry": "B2u", "allowed_in": "infrared", "gruneisen_parameter": 1.68, "slope_cm-1_per_GPa": 4.1, "kinetic_energy_and_motion": "Cr 29%, S 28%, Mn 26%"}, {"frequency_cm-1": 232, "symmetry": "B1u", "allowed_in": "infrared", "gruneisen_parameter": 1.65, "slope_cm-1_per_GPa": 4.1, "kinetic_energy_and_motion": "Cr 36%, S 22%, Mn 22%"}, {"frequency_cm-1": 237, "symmetry": "B3g", "allowed_in": "Raman", "gruneisen_parameter": 1.48, "slope_cm-1_per_GPa": 3.8, "kinetic_energy_and_motion": "S 99%"}, {"frequency_cm-1": 238, "symmetry": "B3u", "allowed_in": "infrared", "gruneisen_parameter": 1.69, "slope_cm-1_per_GPa": 4.3, "kinetic_energy_and_motion": "Mn 32%, Cr 26%, Cu 24%"}, {"frequency_cm-1": 238, "symmetry": "Ag", "allowed_in": "Raman", "gruneisen_parameter": 1.62, "slope_cm-1_per_GPa": 4.2, "kinetic_energy_and_motion": "S 100%"}, {"frequency_cm-1": 255, "symmetry": "B1g", "allowed_in": "Raman", "gruneisen_parameter": 1.18, "slope_cm-1_per_GPa": 3.2, "kinetic_energy_and_motion": "S 100%"}, {"frequency_cm-1": 269, "symmetry": "B2g", "allowed_in": "Raman", "gruneisen_parameter": 1.56, "slope_cm-1_per_GPa": 4.5, "kinetic_energy_and_motion": "S 97%"}, {"frequency_cm-1": 279, "symmetry": "Ag", "allowed_in": "Raman", "gruneisen_parameter": 1.51, "slope_cm-1_per_GPa": 4.5, "kinetic_energy_and_motion": "S 96%"}, {"frequency_cm-1": 280, "symmetry": "B3g", "allowed_in": "Raman", "gruneisen_parameter": 1.8, "slope_cm-1_per_GPa": 5.4, "kinetic_energy_and_motion": "S 95%"}, {"frequency_cm-1": 286, "symmetry": "B1u", "allowed_in": "infrared", "gruneisen_parameter": 1.14, "slope_cm-1_per_GPa": 3.5, "kinetic_energy_and_motion": "Mn 54%, S 26%, Cr 21%"}, {"frequency_cm-1": 286, "symmetry": "B3u", "allowed_in": "infrared", "gruneisen_parameter": 1.29, "slope_cm-1_per_GPa": 4.0, "kinetic_energy_and_motion": "S 60%, Mn 40%; stretches Mn–S"}, {"frequency_cm-1": 293, "symmetry": "Au", "allowed_in": "neither Raman nor infrared", "gruneisen_parameter": 1.4, "slope_cm-1_per_GPa": 4.4, "kinetic_energy_and_motion": "S 71%, Mn 20%; stretches Mn–S"}, {"frequency_cm-1": 298, "symmetry": "B2u", "allowed_in": "infrared", "gruneisen_parameter": 1.52, "slope_cm-1_per_GPa": 4.9, "kinetic_energy_and_motion": "S 59%, Cr 26%"}, {"frequency_cm-1": 301, "symmetry": "B3u", "allowed_in": "infrared", "gruneisen_parameter": 1.31, "slope_cm-1_per_GPa": 4.2, "kinetic_energy_and_motion": "S 59%, Mn 23%, Cr 17%; stretches Mn–S"}, {"frequency_cm-1": 309, "symmetry": "B1u", "allowed_in": "infrared", "gruneisen_parameter": 1.43, "slope_cm-1_per_GPa": 4.8, "kinetic_energy_and_motion": "S 66%, Cr 31%"}, {"frequency_cm-1": 314, "symmetry": "B1u", "allowed_in": "infrared", "gruneisen_parameter": 1.36, "slope_cm-1_per_GPa": 4.6, "kinetic_energy_and_motion": "S 59%, Cr 29%; stretches Mn–S"}, {"frequency_cm-1": 314, "symmetry": "Au", "allowed_in": "neither Raman nor infrared", "gruneisen_parameter": 1.57, "slope_cm-1_per_GPa": 5.3, "kinetic_energy_and_motion": "S 74%, Cr 26%"}, {"frequency_cm-1": 322, "symmetry": "B2u", "allowed_in": "infrared", "gruneisen_parameter": 1.42, "slope_cm-1_per_GPa": 4.9, "kinetic_energy_and_motion": "S 51%, Cr 48%"}, {"frequency_cm-1": 323, "symmetry": "Ag", "allowed_in": "Raman", "gruneisen_parameter": 2.11, "slope_cm-1_per_GPa": 7.3, "kinetic_energy_and_motion": "S 95%; stretches Cu–S"}, {"frequency_cm-1": 332, "symmetry": "B2g", "allowed_in": "Raman", "gruneisen_parameter": 2.13, "slope_cm-1_per_GPa": 7.6, "kinetic_energy_and_motion": "S 93%; stretches Cu–S"}, {"frequency_cm-1": 333, "symmetry": "B3g", "allowed_in": "Raman", "gruneisen_parameter": 1.6, "slope_cm-1_per_GPa": 5.8, "kinetic_energy_and_motion": "S 98%"}, {"frequency_cm-1": 365, "symmetry": "B2u", "allowed_in": "infrared", "gruneisen_parameter": 1.62, "slope_cm-1_per_GPa": 6.4, "kinetic_energy_and_motion": "S 60%, Mn 25%; stretches Mn–S and Cu–S"}, {"frequency_cm-1": 371, "symmetry": "B1u", "allowed_in": "infrared", "gruneisen_parameter": 1.58, "slope_cm-1_per_GPa": 6.3, "kinetic_energy_and_motion": "S 65%, Mn 17%, Cr 17%; stretches Mn–S and Cu–S"}, {"frequency_cm-1": 380, "symmetry": "Ag", "allowed_in": "Raman", "gruneisen_parameter": 1.62, "slope_cm-1_per_GPa": 6.6, "kinetic_energy_and_motion": "S 100%; stretches Cu–S"}, {"frequency_cm-1": 380, "symmetry": "B3u", "allowed_in": "infrared", "gruneisen_parameter": 1.54, "slope_cm-1_per_GPa": 6.3, "kinetic_energy_and_motion": "S 63%, Cr 25%; stretches Cu–S and Mn–S"}, {"frequency_cm-1": 389, "symmetry": "B1u", "allowed_in": "infrared", "gruneisen_parameter": 1.69, "slope_cm-1_per_GPa": 7.1, "kinetic_energy_and_motion": "S 81%; stretches Cu–S and Mn–S"}], "bulk_modulus_GPa": 93, "percent_change_of_axes_for_1_percent_of_volume": {"a": 0.36, "b": 0.33, "c": 0.31}}, "structure": {"cell": {"a": 6.982, "b": 6.958, "c": 9.808}, "sites": [["Cu", "4e", 0, 0.25, 0.6218], ["Mn", "4c", 0.25, 0.25, 0.25], ["Cr", "4a", 0, 0, 0], ["S", "8h", 0, 0.0161, 0.2442], ["S", "8i", 0.2339, 0.25, 0.0091]], "relaxed_in": "r²SCAN", "starting_structure": "a calculated one from the Alexandria database"}, "ground_state": {"method": "r²SCAN", "program": "dft", "energy_above_hull_meV_per_atom": 0, "magnetic_order": "ferromagnetic"}, "notes_on_the_results": {"notes": ["If it's really a metal, free electrons largely hide the infrared lines.", "A separate calculation of its harmonic spectrum, by frozen waves, found no imaginary mode at its own wavevectors."]}, "run_times": {"this_property": ["r²SCAN relaxation in a fixed cell, 6 runs (14 atoms, 7×7×7 k-mesh, spin-polarised): from 21 s (2 steps) to 59 s (4 steps) on 16 vCPUs (AMD EPYC), summing to 3.5 min.", "r²SCAN finite-difference Γ-point phonons with their ground state, 3 runs (14 atoms, 7×7×7 k-mesh, spin-polarised): 19 to 35 min each on 16 vCPUs (Intel Xeon), summing to 75 min.", "Together these used 21 vCPU-hours."]}}